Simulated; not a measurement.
{"formula": "ZrVB4", "space_group": "Pbam", "property": "electric field gradients and quadrupole couplings", "method": {"name": "r²SCAN", "program": "dft", "known_error": "In our tests on 74 crystals, none a known magnet or with a U, 83 quadrupole couplings lay typically 10% from the measured ones, but small ones can be far off, and in four salts with nearly degenerate d orbitals Fe's Mössbauer splittings were mostly 1.6 to 3 times too large."}, "notes": ["The gradients are for atoms at rest. Vzz is the tensor's principal value of largest size. A coupling is the size of eQVzz/h, for the isotope's tabulated quadrupole moment Q (Stone, IAEA, INDC(NDS)-0833, 2021). A site's number counts its element's sites in the structure's order.", "The gradients are those of the magnetic state, whose order, uneven filling of the orbitals or slight distortion can give a site a gradient or an asymmetry that the structure's symmetry forbids. Where it makes a site's atoms differ, the largest is given. An NQR line leaves out the hyperfine field of that order, which would split it."], "caution": "Some of these results are doubtful; see the notes after them.", "structure": {"cell": {"a": 5.854, "b": 11.299, "c": 3.367}, "sites": [["Zr", "4g", 0.1263, 0.1495, 0], ["V", "4g", 0.1293, 0.416, 0], ["B", "4h", 0.0225, 0.6947, 0.5], ["B", "4h", 0.1158, 0.5482, 0.5], ["B", "4h", 0.132, 0.9675, 0.5], ["B", "4h", 0.2095, 0.8129, 0.5]], "relaxed_in": "r²SCAN", "starting_structure": "a calculated one from the Alexandria database"}, "values": {"sites": {"Zr": {"Vzz_1e21_V_per_m2": -4.35, "asymmetry": 0.09, "isotope": "91Zr", "quadrupole_coupling_size_MHz": 18.5, "highest_NQR_line_MHz": 5.55}, "V": {"Vzz_1e21_V_per_m2": -3.06, "asymmetry": 0.5, "isotope": "51V", "quadrupole_coupling_size_MHz": 3.84, "highest_NQR_line_MHz": 0.802}, "B1": {"Vzz_1e21_V_per_m2": -0.8, "asymmetry": 0.11, "Vzz_axis": "at 13° to its shortest bond (to B)", "isotope": "11B", "quadrupole_coupling_size_MHz": 0.782, "highest_NQR_line_MHz": 0.392}, "B2": {"Vzz_1e21_V_per_m2": -0.31, "asymmetry": 0.65, "Vzz_axis": "at 15° to its shortest bond (to B)", "isotope": "11B", "quadrupole_coupling_size_MHz": 0.306, "highest_NQR_line_MHz": 0.163}, "B3": {"Vzz_1e21_V_per_m2": -0.78, "asymmetry": 0.04, "Vzz_axis": "towards a neighbouring B", "isotope": "11B", "quadrupole_coupling_size_MHz": 0.765, "highest_NQR_line_MHz": 0.383}, "B4": {"Vzz_1e21_V_per_m2": -0.74, "asymmetry": 0.83, "Vzz_axis": "towards a neighbouring B", "isotope": "11B", "quadrupole_coupling_size_MHz": 0.728, "highest_NQR_line_MHz": 0.403}}}, "ground_state": {"method": "r²SCAN", "program": "dft", "energy_above_hull_meV_per_atom": 82, "magnetic_order": "antiferromagnetic", "kind_of_order_is_decided_in_this_method": false}, "notes_on_the_results": {"notes": ["By Löwdin's projections, B1's p orbital along the axis of Vzz holds 0.91 electrons, and the two across it 0.87 each on average; B3's p orbital along the axis of Vzz holds 0.91 electrons, and the two across it 0.87 each on average; B4's p orbital along the axis of Vzz holds 0.90 electrons, and the two across it 0.87 each on average. These counts move charge from anions to cations, so they compare only between sites with like neighbours, and to about 0.03 electron. In our tests an imbalance of under 0.2 electron followed the gradient poorly.", "At Zr and V, a coarser mesh of k-points may change the gradient by up to a quarter, or by 0.04 × 10²¹ V/m² where it is small.", "Where the asymmetry is near 1, Vzz's sign and axis say little.", "The remaining notes are on the crystal's structure and ground state.", "Another structure of this formula, one built by analogy with a form of ZrTaB₄, in space group P6/mmm, lies 36 meV per atom below the crystal.", "The magnetic order is undecided, since the lowest states are too close to rank with confidence. DFT often gives a metal weak moments that the real one lacks, so this one's may not be real."]}, "run_times": {"this_property": ["r²SCAN single point with electric field gradients, 2 runs (24 atoms, spin-polarised): 71 s (396 k-points) and 3.4 min (832 k-points) on 16 vCPUs (Intel Xeon).", "r²SCAN single point (24 atoms, 396 k-points, spin-polarised): 75 s on 16 vCPUs (Intel Xeon).", "Together these used 93 vCPU-minutes."]}}